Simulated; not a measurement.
{"formula": "Ti3Mo13", "space_group": "Amm2", "property": "relaxed structure and formation energy", "method": {"name": "r²SCAN", "program": "dft", "known_error": "On alloys and other crystals with few anions or none in our tests, it missed measured formation enthalpies by 0.05 eV per atom and volumes by 1.5% on average. Its competing phases and elements may have used any of our builds. Put on one zero, their energies agreed within 0.13 meV per atom in nine of ten, but about one magnetic run in fifty ended in another state."}, "notes": ["A learned potential took the relaxation's first steps, and DFT finished it. No distortion of lower symmetry was looked for, except any that an order of spins or orbitals brings, so the crystal may be unstable against one.", "The hull is built from a list of measured and predicted phases of these elements, in the same method. Most of those were relaxed by a learned potential and then loosely by DFT, which in a few left the potential's cell as it was.", "In our tests the cohesive energies of 22 transition metals missed by 0.4 eV per atom on average, and a compound carries its elements' errors in proportion.", "The states at the Fermi level are averaged over about 0.1 eV.", "A label such as Ti1 counts that element's sites, in the structure's order.", "The formation energy is relative to ω-Ti (lower in r²SCAN than its usual form) and bcc Mo.", "Our list of phases has no other structure of this formula, so none was compared."], "values": {"formation_energy_eV_per_atom": -0.1, "energy_above_hull_meV_per_atom": 29, "cohesive_energy_eV_per_atom": 5.55, "band_gap_eV": 0.0, "states_at_fermi_level_per_eV_per_atom": 0.53, "unenhanced_sommerfeld_coefficient_mJ_per_K2_per_mol_of_atoms": 1.26, "density_g_per_cm3": 9.25, "volume_Å3_per_atom": 15.61, "magnetic_order": "none", "dimensions_of_bonding": 3, "is_polar": true, "nearest_neighbours_Å": {"Mo–Mo": 2.68, "Ti–Mo": 2.72}, "neighbours": {"Ti1": "12 Mo (6 at 2.72 to 2.73 and 6 at 3.11 to 3.19 Å) and 2 Ti at 2.78 Å", "Ti2": "11 Mo (7 at 2.72 to 2.75 and 4 at 3.13 to 3.17 Å) and 3 Ti (1 at 2.78, 1 at 3.12 and 1 at 3.18 Å)", "Mo1, Mo3 and Mo6": "12 Mo (6 at 2.68 to 2.74 and 6 at 3.13 to 3.17 Å) and 2 Ti at 2.72 to 2.74 Å", "Mo2 and Mo5": "10 Mo (6 at 2.72 to 2.74 and 4 at 3.13 to 3.17 Å) and 4 Ti (2 at 2.74 to 2.75 and 2 at 3.11 to 3.19 Å)", "Mo4": "13 Mo (7 at 2.68 to 2.73 and 6 at 3.13 to 3.16 Å) and 1 Ti at 2.72 Å", "Mo7": "11 Mo (7 at 2.71 to 2.74 and 4 at 3.14 to 3.16 Å) and 3 Ti (1 at 2.73, 1 at 3.13 and 1 at 3.17 Å)"}, "lowest_mixture_of_other_formulas": [{"formula": "TiMo4", "space_group": "R-3m", "share_of_atoms": 0.812, "formation_energy_eV_per_atom": -0.137, "structure_is_from": "OQMD"}, {"formula": "Ti2Mo13", "space_group": "P-1", "share_of_atoms": 0.188, "formation_energy_eV_per_atom": -0.098, "structure_is_by_analogy": true}], "energy_above_that_mixture_meV_per_atom": 29}, "structure": {"cell": {"a": 6.295, "b": 8.894, "c": 8.924}, "sites": [["Ti", "2a", 0, 0, 0], ["Ti", "4c", 0.2525, 0, 0.256], ["Mo", "2a", 0, 0, 0.5056], ["Mo", "2b", 0.5, 0, 0.0032], ["Mo", "2b", 0.5, 0, 0.5079], ["Mo", "4c", 0.2511, 0, 0.7521], ["Mo", "4d", 0, 0.2483, 0.7547], ["Mo", "4e", 0.5, 0.2488, 0.7551], ["Mo", "8f", 0.2506, 0.2497, 0.5033]], "relaxed_in": "r²SCAN", "before_relaxation": {"source": "a calculated one from the Alexandria database", "space_group": "Amm2", "cell": {"a": 6.324, "b": 8.922, "c": 8.953}, "sites": [["Ti", "2a", 0, 0, 0], ["Ti", "4c", 0.2526, 0, 0.2553], ["Mo", "2a", 0, 0, 0.5048], ["Mo", "2b", 0.5, 0, 0.003], ["Mo", "2b", 0.5, 0, 0.5066], ["Mo", "4c", 0.2509, 0, 0.752], ["Mo", "4d", 0, 0.2487, 0.7544], ["Mo", "4e", 0.5, 0.2494, 0.7545], ["Mo", "8f", 0.2504, 0.2498, 0.5028]]}}, "notes_on_the_results": {"notes": ["The relaxed crystal is itself among the listed phases, one from Alexandria.", "No lower state came from starting with parallel or opposed spins."]}, "run_times": {"relaxation_and_ground_state": ["The learned potential PET-MAD, first guess at the structure, which DFT may not use (16 atoms): 13 s on 4 vCPUs (AMD EPYC).", "r²SCAN single point, 2 runs (16 atoms): 29 s (128 k-points, light settings) and 42 s (36 k-points, spin-polarised) on 4 vCPUs (Intel Xeon).", "r²SCAN single point, 9 runs: from 17 s (16 atoms, 360 k-points) to 64 s (32 atoms, 64 k-points, spin-polarised, light settings) on 16 vCPUs (Intel Xeon), summing to 5.2 min.", "r²SCAN relaxation, 2 runs (16 atoms, 5 steps): 27 s (144 k-points) and 65 s (360 k-points) on 16 vCPUs (Intel Xeon).", "r²SCAN single point with band energies (16 atoms, 200 k-points, bands at 154 k-points): 38 s on 16 vCPUs (Intel Xeon).", "Together these used 2.1 vCPU-hours."]}}